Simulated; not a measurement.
{"step": "H in the S vacancy → the vacancy + H on a nearby anion, in a cell of charge +1", "site": "a vacancy of S", "place": "1.5 Å into the monolayer WS₂ from interface 2, monolayer WS₂ over amorphous HfO₂", "stack": "amorphous HfO₂ on monolayer WS₂", "series": ["H in the S vacancy → the vacancy + H on a nearby anion, in a cell of charge +1, at the vacancy that S14 leaves in a stack of amorphous HfO₂ on monolayer MoS₂, and in stacks of the same bonding, by the sheet's metal"], "model": "The clean cell has 198 atoms and is 12.7 × 11.0 Å in the plane. It repeats 6 Å of monolayer WS₂ and 13 Å of amorphous HfO₂, with no vacuum. The periodic stack alternates unstrained monolayer WS₂ with amorphous HfO₂, whose outermost O atoms are 11 Å apart, across van der Waals gaps. One S atom has a weak bond of 2.9 Å to an exposed Hf. The oxide's faces have 2.9 hydroxyl groups per nm². The oxide was melted and quenched alone, between flat walls, on the learned potential NEP89, and then annealed on the learned potential PET-MAD, while a restraint kept the film from polarising along the normal. This one was chosen from 8 that r²SCAN+rVV10 relaxed, by their energies, gaps, built-in fields and odd coordinations. It was made with Mo, of which W then replaced all. r²SCAN+rVV10 aged it by keeping whichever of 294 local disturbances lowered it without ordering the glass further, and relaxed its atoms and its period. It is one model of many possible local structures.", "method": "Plane-wave PAW DFT in our DFT code, with waves that fade out about a cutoff of 510 eV and end at 561, the one k-point (¼, ¼, ¼) and 0.01 eV of Gaussian smearing. A model of springs sketched routes for this step, with its possible partners and the sides from which they meet. A learned potential followed those, and proposed 4 routes. The meta-GGA r²SCAN took a single point at each one's top, and relaxed the ends of each, with all atoms free in a fixed lattice. It ran a climbing-image nudged elastic band of five inner images on 3 of them, and the one with about the lowest top is given, with a preference for the named bonds and for low ends. The screened hybrid HSE06 then relaxed that route's ends and band again. The values in the double range-separated hybrid HISS are single points on HSE06's structures. In this stack r²SCAN has rVV10 and HSE06 has D3(BJ), and the others have no dispersion. A charge's periodic images are removed by this study's own solution of Komsa and Pasquarello's model for layered dielectrics. A band edge is the bulk's in the same functional, lined up by the potential in its layer. In the model that corrects for periodic images, the sheet has its bulk crystal's permittivities over one layer's spacing, and a further 0.6 Å of vacuum, with smoothed edges, parts it from the insulator on each side. That width was fitted to the far atoms' potentials in 58 charged states of such stacks with glasses, and in five with h-BN. Every functional's start, top and end were solved with a search for lower electronic states. This is one step at one site of one model, and another mechanism can be lower. The energies have no vibrations, tunnelling or temperature.", "known_errors": "Against 10 measured activation energies of H₂'s reaction with dangling bonds and of the H's loss, with zero-point terms, HSE06 was 0.35 eV off on average (16% of their size). That missed our marks, but beat predicting no change between like cases. The others' mean misses were: HISS 0.36 eV (17%), r²SCAN 0.39 eV (18%). At the Si and Ge of a channel, its barriers counted from H₂ in the gas were on average 0.33 eV too low (21%), and its energies to free an H atom 0.48 eV too high (18%). Some of the measured barriers count from H₂ dissolved in the oxide, which could move that first error by 0.1 eV (6%) either way. Those are all in Si, SiGe, SiC or SiO₂, and no other material's, passivant's or step's energy was checked. In 162 cases drawn at random, a wider search from another seed found a top over 0.1 eV lower in r²SCAN for 11, by up to 1.05 eV (65% of its barrier). In 124 cases, VASP's r²SCAN barrier on the same structures differed by 0.01 eV on average (0.9%).", "notes": ["In r²SCAN another route's end, with the products placed otherwise, lies 0.53 eV under this one's, so the barrier from there is that much higher."], "conventions": "The reaction energy is the end's less the start's. Each is this route's own local minimum, with the reactants or the products side by side, and their lowest form can lie well under it. Atoms keep their numbers in the clean stack, but for added ones and the site's own H, which follow those, and z runs across the layers. Each near atom is given in one periodic image, so a bond may cross the cell's edge. An IAO charge is an atom's charge in our DFT code's intrinsic atomic orbitals. This thin cell's gap is wider than the bulk's, so it can hold a carrier on atoms that it would leave in a thick layer.", "bonds_in_HSE06": {"broken": ["W12–H199", "W23–H199", "W26–H199"], "formed": ["O158–H199"]}, "barrier_eV": {"HSE06": 1.89, "HISS": 1.96, "r²SCAN": 1.86}, "reverse_barrier_eV": {"HSE06": 2.58, "HISS": 2.79, "r²SCAN": 2.39}, "reaction_energy_eV": {"HSE06": -0.69, "HISS": -0.83, "r²SCAN": -0.53}, "agreement_of_the_functionals": {"spread_of_the_barrier": "0.10 eV, or 5% of HSE06's barrier", "all_give_the_reaction_energy_one_sign": true}, "paths": {"HSE06": {"distance_along_it_angstrom": [0.0, 0.75, 1.77, 2.65, 3.68, 4.56, 5.6], "uncorrected_energy_eV": [0.0, 0.36, 1.55, 1.89, 1.04, -0.64, -0.67], "lengths_angstrom": {"S11–H199": [3.15, 2.6, 1.79, 1.37, 1.44, 2.06, 2.08], "W12–H199": [2.03, 2.2, 3.03, 3.69, 4.47, 5.24, 5.27], "W23–H199": [2.06, 1.87, 1.79, 2.5, 3.38, 4.06, 4.16], "W26–H199": [2.05, 2.65, 3.5, 4.34, 5.33, 6.02, 6.14], "O158–H199": [4.94, 4.35, 3.48, 2.63, 1.69, 0.97, 0.97]}}, "r²SCAN": {"distance_along_it_angstrom": [0.0, 0.75, 1.74, 2.67, 3.51, 4.45, 5.23], "uncorrected_energy_eV": [0.0, 0.33, 1.48, 1.85, 1.24, -0.46, -0.51], "lengths_angstrom": {"S11–H199": [3.14, 2.62, 1.85, 1.38, 1.4, 2.02, 2.09], "W12–H199": [2.03, 2.18, 2.97, 3.65, 4.26, 5.11, 5.21], "W23–H199": [2.05, 1.88, 1.79, 2.52, 3.25, 4.02, 4.14], "W26–H199": [2.05, 2.63, 3.44, 4.31, 5.11, 5.91, 6.06], "O158–H199": [4.91, 4.33, 3.49, 2.61, 1.86, 0.98, 0.98]}}}, "hydrogen's_vibrations_in_r²SCAN": {"moving_atoms_with_all_others_held": ["H199"], "harmonic_modes_per_cm": {"start": [823, 856, 1096], "top": ["568i", 588, 2283], "end": [678, 788, 3316]}, "zero_point_energy_to_add_eV": {"barrier": {"H": 0.006, "D": 0.004}, "reverse_barrier": {"H": -0.118, "D": -0.084}, "reaction_energy": {"H": 0.124, "D": 0.088}}}, "rates": {"about": "Estimates as (kT/h) exp(−barrier/kT), with any zero-point term above, and with no entropy or tunnelling. They are for atoms that already lie as at that end, so the supply of a reactant isn't in them. A barrier under 0.15 eV has none, nor has a path with no top between its ends, or an end that is held or that lies over a dip. The isotope ratio is from the harmonic partition functions of the modes above. An error of 0.1 eV is a factor of 18 at 125 °C, and of 6 at 400 °C.", "forward at 125 °C": {"log10_per_second": {"HSE06": -11.1, "HISS": -12.0, "r²SCAN": -10.7}, "spread_in_decades": 1.3, "rate_over_that_with_D_for_every_moving_H": 1.0}, "forward at 400 °C": {"log10_per_second": {"HSE06": -1.0, "HISS": -1.6, "r²SCAN": -0.8}, "spread_in_decades": 0.8, "rate_over_that_with_D_for_every_moving_H": 1.2}, "reverse at 125 °C": {"log10_per_second": {"HSE06": -18.2, "HISS": -20.9, "r²SCAN": -15.8}, "spread_in_decades": 5.1, "rate_over_that_with_D_for_every_moving_H": 2.9}, "reverse at 400 °C": {"log10_per_second": {"HSE06": -5.3, "HISS": -6.9, "r²SCAN": -3.9}, "spread_in_decades": 3.0, "rate_over_that_with_D_for_every_moving_H": 2.1}}, "electrons_in_HSE06": {"gap of monolayer WS₂, eV": 2.07, "start": {"iao_charges": {"H199": -0.23, "W26": 0.47, "W12": 0.47, "W23": 0.47, "S11": -0.17}, "localised orbitals over the valence edge of monolayer WS₂": [{"eV": 1.01, "spin": "both", "filling": 0.0, "largest_shares": {"W26": 0.23, "W12": 0.12, "W23": 0.12, "H199": 0.1}}]}, "top": {"iao_charges": {"H199": 0.16, "W26": 0.41, "W12": 0.38, "W23": 0.37, "S11": -0.03}, "localised orbitals over the valence edge of monolayer WS₂": [{"eV": 1.23, "spin": "both", "filling": 0.0, "largest_shares": {"W26": 0.23, "W23": 0.16, "W12": 0.06, "S11": 0.05}}]}, "end": {"iao_charges": {"H199": 0.35, "W26": 0.4, "W12": 0.39, "W23": 0.39, "S11": -0.22}, "localised orbitals over the valence edge of monolayer WS₂": [{"eV": 1.72, "spin": "both", "filling": 0.0, "largest_shares": {"W23": 0.21, "W12": 0.17, "W26": 0.15}}]}}, "ends_in_HSE06": {"start": [{"atom": "H199", "bonds_angstrom": {"W12": 2.035, "W26": 2.05, "W23": 2.056}, "bond_angles_degrees": [98.0, 98.0, 98.4]}, {"atom": "W26", "bonds_angstrom": {"H199": 2.05, "S15": 2.37, "S27": 2.387, "S13": 2.392, "S28": 2.393, "S16": 2.399}}, {"atom": "W12", "bonds_angstrom": {"H199": 2.035, "S4": 2.379, "S43": 2.38, "S13": 2.392, "S5": 2.397, "S44": 2.402}}, {"atom": "W23", "bonds_angstrom": {"H199": 2.056, "S25": 2.381, "S13": 2.381, "S10": 2.384, "S24": 2.386, "S11": 2.392}}, {"atom": "S11", "bonds_angstrom": {"W9": 2.382, "W23": 2.392, "W20": 2.406}, "bond_angles_degrees": [82.4, 82.7, 83.4]}], "end": [{"atom": "H199", "bonds_angstrom": {"O158": 0.971}}, {"atom": "W26", "bonds_angstrom": {"S15": 2.37, "S13": 2.375, "S27": 2.39, "S28": 2.394, "S16": 2.402}}, {"atom": "W12", "bonds_angstrom": {"S13": 2.376, "S43": 2.382, "S4": 2.383, "S5": 2.397, "S44": 2.407}}, {"atom": "W23", "bonds_angstrom": {"S13": 2.358, "S25": 2.383, "S11": 2.383, "S24": 2.386, "S10": 2.394}}, {"atom": "S11", "bonds_angstrom": {"W9": 2.37, "W23": 2.383, "W20": 2.405}, "bond_angles_degrees": [83.5, 83.7, 85.1]}]}, "near_atoms_in_HSE06_angstrom": {"start": {"H199": [-1.17, 1.66, 1.35], "S11": [0.38, -1.03, 0.8], "W23": [0.38, 0.76, 2.38], "S25": [1.92, 1.67, 0.8], "O158": [0.73, -0.99, -2.36], "O140": [-0.89, 0.94, -2.54], "S5": [-2.71, -1.04, 0.76], "W9": [-1.17, -1.97, 2.34], "Hf85": [1.28, 1.0, -2.97], "Hf90": [-1.29, -1.0, -3.13], "W20": [1.99, -1.99, 2.31], "W12": [-2.71, 0.77, 2.34], "S22": [3.56, -1.08, 0.73], "S10": [0.43, -1.07, 3.9], "S3": [-1.17, -3.81, 0.77], "W35": [3.57, 0.75, 2.29], "W26": [-1.17, 3.45, 2.35], "S8": [1.97, -3.83, 0.76], "S28": [0.39, 4.37, 0.78], "S13": [-1.18, 1.67, 3.94], "Hf57": [1.71, -2.52, -3.32], "W38": [1.97, 3.48, 2.35], "S24": [2.0, 1.63, 3.89], "S44": [-4.27, 1.66, 0.74], "S16": [-2.71, 4.37, 0.75], "W48": [-4.29, 3.47, 2.3]}, "top, those over 0.1 Å from the start": {"H199": [0.0, 0.0, 0.0], "S11": [0.28, -1.13, 0.73], "W23": [0.28, 0.8, 2.36], "W9": [-1.27, -1.97, 2.32]}, "end, those over 0.1 Å from the start": {"H199": [0.69, -1.16, -1.18], "S11": [0.41, -0.91, 0.87], "W23": [0.39, 0.9, 2.42], "S25": [1.93, 1.78, 0.83], "O158": [0.7, -1.2, -2.15], "O140": [-0.75, 0.9, -2.61], "S5": [-2.65, -0.92, 0.79], "W9": [-1.14, -1.88, 2.37], "Hf85": [1.35, 1.21, -3.07], "W20": [2.04, -1.89, 2.35], "W12": [-2.64, 0.89, 2.37], "S22": [3.59, -0.98, 0.76], "S10": [0.47, -0.96, 3.93], "S3": [-1.13, -3.71, 0.79], "W35": [3.61, 0.85, 2.31], "S8": [2.0, -3.72, 0.78], "S13": [-1.14, 1.78, 3.99], "W38": [2.01, 3.59, 2.37], "S24": [2.04, 1.75, 3.92], "S44": [-4.2, 1.76, 0.76], "S16": [-2.65, 4.45, 0.77], "W48": [-4.25, 3.57, 2.3]}}, "other_routes_in_r²SCAN": ["Its top lies 0.09 eV over the given one's.", "Its top lies 0.09 eV over the given one's.", "Its end relaxed to quite another structure."], "run_times": ["r²SCAN relaxation in our DFT code (198 atoms): 143 s on 16 vCPUs (AMD EPYC).", "r²SCAN single point with a search for lower states in our DFT code, 4 runs (198 atoms): 217 to 717 s each on 16 vCPUs (AMD EPYC).", "sketches of the reaction's routes from a model of springs: 5 s on 2 vCPUs (AMD EPYC).", "searches for saddles and their ends with a learned potential, and not DFT (198 atoms): 31 s on one shared H100.", "r²SCAN single point in our DFT code, 4 runs (198 atoms): 62 to 239 s each on 16 vCPUs (AMD EPYC, Intel Xeon).", "r²SCAN relaxation of a reaction's end in our DFT code, 8 runs (198 atoms): 201 to 550 s each on 16 vCPUs (AMD EPYC, Intel Xeon, Intel Xeon 6975P-C).", "r²SCAN elastic band in our DFT code, 3 runs (198 atoms): 1,110 to 3,180 s each on 16 vCPUs (AMD EPYC, Intel Xeon, Intel Xeon 6975P-C).", "HSE06 relaxation in our DFT code (198 atoms): 1,190 s on 16 vCPUs (AMD EPYC).", "HSE06 single point with a search for lower states in our DFT code (198 atoms): 57 s on one H200.", "HSE06 relaxation of a reaction's end in our DFT code, 2 runs (198 atoms): 1,011 to 1,268 s each on 16 vCPUs (Intel Xeon).", "HSE06 elastic band in our DFT code (198 atoms): 6,483 s on 32 vCPUs (Intel Xeon).", "HSE06 single point with a search for lower states in our DFT code, 3 runs (198 atoms): 55 to 57 s each on one H100.", "HISS single point with a search for lower states in our DFT code, 4 runs (198 atoms): 77 to 91 s each on one H100.", "r²SCAN displacements of hydrogen in our DFT code, 3 runs (198 atoms): 182 to 362 s each on 16 vCPUs (AMD EPYC, Intel Xeon)."]}